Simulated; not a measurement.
{"formula": "Au3Sn2Sb", "space_group": "C2/c", "property": "Bader charges", "method": {"name": "r²SCAN, with Bader's analysis of the density", "program": "our DFT code", "known_error": "In our tests on over 100 crystals, our DFT code's and VASP's mean charges of an element differed by 0.01 e in the median, and by about 0.3 e at most, in perchlorates, where our DFT code's match a calculation with all the electrons."}, "notes": ["Sites are numbered by element in the order of the structure's list, and are given only where an element's atoms differ by 0.05 e or more.", "A Bader charge is not an oxidation state: in a salt it's usually smaller, and in an alloy it also counts how the atoms share the space.", "Our own script averages the atoms' charges, and gives any maximum of the density on a bond between two like atoms of a non-metal or metalloid to those atoms.", "Electrons between the atoms, as in an electride, count as an atom's unless the density has a maximum there.", "The values leave out spin–orbit coupling."], "structure": {"cell": {"a": 11.076, "b": 8.614, "c": 6.877, "beta": 112.34}, "sites": [["Au", "4e", 0, 0.1662, 0.25], ["Au", "8f", 0.1691, 0.3363, 0.0829], ["Sn", "8f", 0.1643, 0.0107, 0.0839], ["Sb", "4e", 0, 0.4856, 0.25]], "relaxed_in": "r²SCAN", "starting_structure": "a calculated one from the Alexandria database"}, "values": {"mean_charges_e": {"Au": -0.65, "Sn": 0.73, "Sb": 0.49}, "charges_of_unlike_sites_e": {"Au1": -0.69, "Au2": -0.62}, "mean_basin_volumes_Å3": {"Au": 26.5, "Sn": 23.3, "Sb": 25.7}}, "ground_state": {"method": "r²SCAN", "program": "our DFT code", "energy_above_hull_meV_per_atom": 50, "magnetic_order": "none"}, "run_times": {"this_property": ["Our DFT code, r²SCAN single point with Bader charges (12 atoms, 288 k-points): 29 s on 16 vCPUs (Intel Xeon)."]}}